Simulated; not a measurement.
{"formula": "AgTaO3", "space_group": "R-3c", "property": "point defect", "of": {"defect": "O vacancy"}, "method": {"name": "r²SCAN supercell at one k-point, searched from several starting structures in PBEsol, corrected for its size, and set against HSE06's band edges", "program": "VASP 6.6.1, with our DFT code for the band edges and the permittivity, and pydefect 0.10.1 for the correction", "known_error": "Seven anion vacancies' levels were 0.6 eV from measured ones on average; formation energies were 0.5 eV off for Schottky and Frenkel pairs, nearly all in halides, and a like calculation of neutral oxygen vacancies was 0.8 eV off."}, "notes": ["Only the nearest neighbours are listed, so longer bonds may be left out. In such a compound of Ta, HSE06's gap may be too wide as well as too narrow, and the levels' depths err with it. The edges' error also passes into the formation energies of charged states, and of those with a shallow or localised carrier.", "The remaining notes are on the crystal's structure and ground state.", "r²SCAN puts Cu's and Ag's filled d levels too high, so such a compound's gap is typically 0.8 to 1.5 eV too narrow, and can close."], "caution": "Some of these results are doubtful; see the notes after them.", "structure": {"cell": {"a": 5.522, "c": 13.763}, "sites": [["Ag", "6a", 0, 0, 0.25], ["Ta", "6b", 0, 0, 0], ["O", "18e", 0.442, 0, 0.25]], "relaxed_in": "r²SCAN", "starting_structure": "a calculated one from the Materials Project"}, "values": {"host_band_gap_eV": 3.37, "stable_charges": [2, 0], "further_charges_may_be_stable": true, "transition_levels": [{"charges": "+2/0", "above_valence_band_eV": 2.76, "below_conduction_band_eV": 0.61}], "formation_energy_with_fermi_level_at_valence_band_top_eV": {"+2": -0.97, "+1": 1.91, "0": 4.55}, "formation_energy_with_fermi_level_in_mid_gap_eV": 2.4, "growth_for_these_energies": {"chemical_potentials_from_elements_at_0_K_eV": {"O": -0.38}, "in_equilibrium_with": ["solid Ag₂Ta₄O₁₁ from the Materials Project", "solid Ag₃O from the Materials Project"]}, "capture_of_a_carrier": {"charge_before": 0, "captures": "hole", "zero_phonon_line_eV": 2.64, "relaxation_energy_eV": 0.77, "mean_phonon_energy_meV": 45, "huang_rhys_factor": 17.4, "classical_barrier_to_nonradiative_capture_eV": 1.12, "emission_peak_if_radiative_eV": 1.86, "emission_width_at_300_K_eV": 0.52}}, "ground_state": {"method": "r²SCAN", "program": "our DFT code", "energy_above_hull_meV_per_atom": 0, "magnetic_order": "none"}, "notes_on_the_results": {"notes": ["Charges from +2 to 0 were calculated, in a supercell of 60 atoms whose images lie 9.6 Å apart. There, at one mean-value k-point, away from Γ, VASP relaxed seven defect structures with PBEsol, and then, with r²SCAN, the best at each charge that the defect held. A relaxation stops, often at its first step in the second functional, once it is predicted to gain under 4 meV more in the first or 8 meV in the second, and that gain is counted. One that runs out of steps may have up to 50 meV left. The size correction (after Kumagai and Oba) uses a static permittivity taken as over 200. In our DFT code's perturbation theory with r²SCAN a polar vibration is too near zero in frequency to fix the permittivity, and that vibration is taken as real and very soft.", "Aligned by the mean electrostatic potential, HSE06's valence-band top lies 0.84 eV below r²SCAN's, and its conduction-band bottom 0.28 eV above r²SCAN's, whose gap is 2.25 eV with the supercell's settings. These values leave out spin–orbit coupling, which narrows the ground state's gap by 0.06 eV. Unless it is said below, a deep level stays put while those edges move, so its depth changes by that edge's shift.", "The level (+2/0) takes more than one electron at once (negative U), and there the charge +1 lies 0.12 eV higher.", "At a charge of +2, its 2 nearest Ta (at first 1.99 Å away) move about 0.25 Å outwards. At a charge of 0, one Ag atom nearby moves 1.0 Å towards the site, and then has 8 O at 2.65 to 3.06 Å, 2 Ta at 2.80 Å and 2 Ag at 2.92 Å.", "By these energies the crystal can't form from O₂ at 1000 K and 1 bar (−1.10 eV for O), so the growth that needs the least of that gas is taken, whether or not it is the best.", "At a charge of 0 the defect can capture a hole from the valence-band top, which frees 2.64 eV. The atoms then move, by 4.4 amu^½ Å in mass-weighted distance, and give 0.77 eV to phonons, so the emission peaks at 1.86 eV. Of that relaxation, 0.35 eV is the correction for the cell's size, mostly for the ions' polarisation beyond it. The motion and its forces are only those within the cell. By the forces that set off that motion, the phonons' mean energy is 45 meV, and so the Huang–Rhys factor is 17. That makes the band 0.44 eV wide at half its height in the cold, and 0.52 eV at 300 K. The two states' parabolas cross 1.1 eV up, which is the classical barrier to capture without light. Any error in HSE06's gap passes into these energies. This capture is at the level (+1/0), 2.64 eV above the valence-band top and 0.74 eV below the conduction-band bottom. That isn't among the levels above, since the state at a charge of +1 misses being stable by 0.12 eV where it comes nearest. In that state, with one unpaired electron, its 2 nearest Ta (at first 1.99 Å away) move about 0.2 Å outwards. Stiff modes rule the phonons' mean energy, so the Huang–Rhys factor is a lower bound. The hole is taken from its band's edge, though by this method it first traps itself in this crystal, by 0.57 eV, which would lower the zero-phonon line by as much. In our tests in GaN, this method's emission peaks were 0.15 to 0.9 eV too low.", "No run was made at a negative charge, since the search stops where PBEsol shows no level of the defect's own for more electrons, so such a state isn't ruled out.", "With the Fermi level less than 0.49 eV above the valence-band top its energy is below zero, so it would form until it had pushed the Fermi level back."]}, "run_times": {"this_property": ["Our DFT code, HSE06 single point with band energies (10 atoms, 4×4×4 k-mesh, bands at 2 k-points): 22 s on 16 vCPUs (AMD EPYC).", "Our DFT code, r²SCAN single point with band energies (10 atoms, 196 k-points, bands at 4 k-points): 9 s on 4 vCPUs (AMD EPYC).", "Our DFT code, r²SCAN DFPT Γ-point phonons, permittivity and Born charges with their ground state (10 atoms, 5×5×5 k-mesh, further k-points of its own for the field's response): 20 s on 16 vCPUs (AMD EPYC).", "Our DFT code, r²SCAN DFPT Γ-point phonons with their ground state (10 atoms, 8×8×8 k-mesh): 35 s on 16 vCPUs (AMD EPYC).", "pydefect, finite-size charge corrections, 9 runs: 2 to 3 s each on 4 vCPUs (AMD EPYC), summing to 25 s.", "Its runs, timed or not, include those on the perfect crystal, and any on an element, but not those behind its hull of competing phases."]}}